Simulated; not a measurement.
{"property": "local vibrational modes of a defect", "host": "germanium", "formula": "Ge", "defect": "Bi on a site of Ge paired with C on a site of Ge", "symbol": "Bi_Ge–C_Ge", "charge": "0", "space_group_of_the_host": "Fd-3m", "series": ["Local modes of C on a site of Ge paired with another defect, in germanium", "Local modes of Bi_Ge–C_Ge in germanium, by charge", "Local modes of Bi_Ge–C_Ge(0) across hosts"], "method": "Every value is calculated by DFT, and not measured, in the plane-wave PAW program VASP 6.6.1, and is in the meta-GGA r²SCAN unless it's under another method's name. The cell has 64 sites, on the measured lattice (at 298 K, doi:10.1107/S0021889875010965), with a shifted 2×2×2 k-mesh, a cutoff of 500 eV and the PAW files Bi_d_GW, C_GW_new and Ge_d. Each run began with a rough one in PBEsol. The form and spin that it starts from were the lowest at this charge in HSE06, in a search of many sites, shapes and spins in our DFT code, on an earlier build, in which this charge is stable for some Fermi levels. That leaves out states whose carrier spreads into the host's bands. Such a search misses a lower form in about 4% of cases. r²SCAN relaxed that start, and moved the light atom (C#1) by ±0.02 Å along three axes. The other force constants began as the perfect supercell's in r²SCAN, with guessed springs for new bonds. Those that a local mode needs were then calculated, by further moves along it, until at least 95% of it lay along calculated moves. That analysis is by our own code. To compare methods, r²SCAN, the screened hybrid HSE06 and the GGAs PBEsol and RPBE were each set to relax the defect in a cell of 64 sites with one k-point, and to move it there along the highest of those modes, up to three (only the highest of a degenerate set), allowing for a small change in their shape. All keep that one lattice. Each method's own would change its values. There is no dispersion term, spin–orbit coupling, temperature or zero-point expansion of the lattice.", "lab_check": "For modes of heavier atoms, r²SCAN passed a check against 45 measured lines in semiconductors, with none in an oxide. It found no mode for one. Its harmonic values of the rest were 2.0% off on average and 9% at worst, and its changes between defects in one host were 8% off, with the right sign in 269 of the 270 that were over 3%. HSE06 was about 2% off, and PBEsol and RPBE 3 to 4% too low. Over both H and heavier atoms, 45 isotope shifts were 4.6% off. Most of the measured lines were read in abstracts, reviews and tables, and no mode in a gap of the host's bands was among them.", "known_error": "No larger cell was tried in this host. In silicon, a cell of this size with this k-mesh mostly gave wavenumbers up to 3% lower than one of 216 sites, and another structure for H beside Pt or Ag. Harder PAW files at 950 eV changed 115 defects' modes by 0.5% on average and 7% at most. Moving every atom changed three defects' by at most 0.2%. A mode near a band's edge can count as local in one cell and not in another, and one can be missed if it's weakly localised, above all in a gap, or if it lies mostly on a displaced neighbour. Under 1,000 cm⁻¹ HSE06's values, which come from its forces, are now and then rough. ", "definitions": "A local mode here lies outside the perfect crystal's phonon bands (over 1% above their top, or in a gap and 2.5% clear of them), and has at least 30% of its kinetic energy on the light atoms and their neighbours. The defect's other atoms may have modes of their own, which are given apart, and only where they were calculated and lie over 2% above the bands. The point group is that of the atoms within about 3 Å of the defect, to 0.05 Å. Modes that it makes degenerate are given as one, at their mean, since the cell's shape and its k-points can split them, and can lower the point group too. Wavenumbers are harmonic unless they're called anharmonic, and are for each element's commonest isotope. Whether a mode shows in infrared absorption or Raman scattering isn't calculated. A light atom's force constants and own wavenumbers are with every other atom held, along its three principal axes, and aren't lines of a spectrum. Its quartiles are those of the wavenumbers among which its kinetic energy along that axis is shared once all atoms move. Inside the host's bands these are rough, since they rest mostly on the perfect crystal's force constants, and are no sharp lines. A small v is a vacancy.", "notes": ["A light atom's bond is 1.2% off that of the search, whose cell had 216 sites, so this cell may be too small for it."], "structure_in_r²SCAN": {"shape": "One Bi lies 0.30 Å from a 4-fold site of Ge, with 1 C at 2.51 Å and 3 Ge at 2.73 Å. One C lies 0.36 Å from a 4-fold site of Ge, with 3 Ge at 2.05 Å and 1 Bi at 2.51 Å. Those two atoms are 2.51 Å apart.", "point_group": "C3v", "atoms_Å": {"C#1": "0.000 0.000 0.000", "Ge#2": "-1.365 -1.082 1.082", "Ge#3": "1.082 1.366 1.082", "Ge#4": "1.082 -1.082 -1.366", "Bi#5": "-1.445 1.447 -1.447"}, "largest_force_left_eV/Å": 0.008}, "electrons_in_r²SCAN": {"net_spin_μB": 1, "moments_in_the_atoms'_spheres_μB": {"C#1": 0.17, "Bi#5": 0.05}, "least_gap_within_one_spin_at_the_k_point_eV": 0.33, "energies_of_other_net_spins_above_it_unrelaxed_with_64_sites_and_one_k_point_eV": {"3 μB": 0.97}}, "top_of_the_host's_phonon_bands_in_r²SCAN": "297 cm⁻¹, from the force constants of a perfect cell of 216 sites.", "local_modes": [{"r²SCAN_wavenumber_cm⁻¹": 554, "degeneracy": 2, "split_in_this_cell_into_cm⁻¹": [555, 554], "lies": "87% above the host's phonon bands", "shares_of_its_kinetic_energy": {"C#1": 0.93, "Ge#2": 0.02, "Ge#3": 0.02, "Ge#4": 0.02}, "isotopes_in_r²SCAN": [{"change": "¹³C in place of ¹²C at C#1", "wavenumber_cm⁻¹": 534, "shift_cm⁻¹": -20.2}], "by_method_with_64_sites_and_one_k_point_cm⁻¹": {"r²SCAN": 530, "HSE06": 550, "PBEsol": 511, "RPBE": 522}, "methods'_range_as_%_of_their_mean": 7.4}, {"r²SCAN_wavenumber_cm⁻¹": 331, "degeneracy": 1, "lies": "12% above the host's phonon bands", "shares_of_its_kinetic_energy": {"C#1": 0.65, "Ge#2": 0.05, "Ge#3": 0.05, "Ge#4": 0.05}, "moves_for_a_longest_of_1": {"C#1": "0.58 -0.58 0.58", "Ge#2": "-0.05 0.07 -0.07", "Ge#3": "-0.07 0.05 -0.07", "Ge#4": "-0.07 0.07 -0.05"}, "changes_of_bonds_with_those_moves": {"C#1–Ge#2": -0.26, "C#1–Ge#3": -0.26, "C#1–Ge#4": -0.26, "C#1–Bi#5": 1.01}, "direction_of_C#1's_move": "0° from a ⟨111⟩ direction", "isotopes_in_r²SCAN": [{"change": "¹³C in place of ¹²C at C#1", "wavenumber_cm⁻¹": 323, "shift_cm⁻¹": -8.2}], "note": "In a cell of 64 sites with one k-point it changed its shape, or by over 6%, so its value is less sure, and the methods aren't compared on it."}], "light_atoms_in_r²SCAN": [{"atom": "C#1", "neighbours_Å": {"Ge#2": 2.05, "Ge#3": 2.051, "Ge#4": 2.051, "Bi#5": 2.505}, "principal_axes": [{"axis": "0.82 0.41 -0.41", "force_constant_eV/Å²": 12.7, "own_wavenumber_cm⁻¹": 536, "quartiles_cm⁻¹": [550, 550, 550]}, {"axis": "0.00 0.71 0.71", "force_constant_eV/Å²": 12.6, "own_wavenumber_cm⁻¹": 535, "quartiles_cm⁻¹": [550, 550, 550]}, {"axis": "-0.58 0.58 -0.58", "force_constant_eV/Å²": 3.9, "own_wavenumber_cm⁻¹": 297, "quartiles_cm⁻¹": [260, 330, 330]}]}], "bonds_by_method_with_64_sites_and_one_k_point_Å": {"mean from C#1 to Ge#2, Ge#3 and Ge#4": {"r²SCAN": 2.056, "HSE06": 2.046, "PBEsol": 2.06, "RPBE": 2.061}}, "host_crystal": {"primitive_cell_Å": ["0.0000 2.8289 -2.8289", "-2.8285 -2.8288 0.0000", "0.0000 2.8289 2.8289"], "supercell_matrices": {"64 sites": [[2, 4, 2], [2, 0, 2], [2, 0, -2]]}}, "run_times": ["r²SCAN relaxation, force constants and local modes, in VASP, in the small cell, on a 2×2×2 k-mesh (64 atoms): 7,495 s on 32 vCPUs (Intel Xeon).", "r²SCAN relaxation and displacements, in VASP, in the small cell (64 atoms): 1,143 s on 32 vCPUs (AMD EPYC).", "HSE06 relaxation and displacements, in VASP, in the small cell (64 atoms): 6,243 s on 32 vCPUs (Intel Xeon).", "PBEsol relaxation and displacements, in VASP, in the small cell (64 atoms): 1,071 s on 32 vCPUs (AMD EPYC).", "RPBE relaxation and displacements, in VASP, in the small cell (64 atoms): 1,975 s on 32 vCPUs (AMD EPYC).", "r²SCAN single point at another spin, in VASP, in the small cell (64 atoms): 153 s on 32 vCPUs (Intel Xeon)."]}